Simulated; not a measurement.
{"formula": "C15H14N4O6", "space_group": "P-1", "property": "spin–orbit splittings at the band edges", "method": {"name": "r²SCAN with spin–orbit coupling", "program": "dft", "known_error": "In our tests on 11 semiconductors with no atom heavier than tellurium, r²SCAN's split-off energies were typically 5% under the measured ones (in Carrier and Wei, arXiv:cond-mat/0403409), while its gaps are usually too narrow, and its spin splittings have had only one test against measurement (Sakano et al., arXiv:1205.3005)."}, "notes": ["The bands, and so the gap, were made self-consistent with spin–orbit coupling, with no atom moved.", "The crystal has an inversion, which with time reversal keeps every level twofold, so no band's spins are split.", "Coordinates of k are in the reciprocal axes of the conventional cell."], "caution": "The crystal's structure or ground state is in some doubt; see the notes after the results.", "values": {"r²SCAN_gap_without_the_coupling_eV": 1.52, "r²SCAN_gap_with_the_coupling_eV": 1.52, "valence_top_at": "near k = (0.33, −0.04, 0.5)", "conduction_bottom_at": "zone-boundary point k = (0.5, 0.5, 0)", "valence_spin_splitting_meV": 0, "valence_spin_splitting_coefficient_α_eV_Å": 0, "conduction_spin_splitting_meV": 0, "conduction_spin_splitting_coefficient_α_eV_Å": 0}, "structure": {"cell": {"a": 7.928, "b": 7.912, "c": 12.942, "alpha": 91.5, "beta": 88.73, "gamma": 61.79}, "sites": [["C", "2i", 0.0168, 0.521, 0.3222], ["C", "2i", 0.0395, 0.6028, 0.2321], ["C", "2i", 0.0959, 0.7591, 0.0518], ["C", "2i", 0.1658, 0.4366, 0.3882], ["C", "2i", 0.2103, 0.6065, 0.2097], ["C", "2i", 0.1975, 1.0232, 0.2842], ["C", "2i", 0.2116, 0.1041, 0.1926], ["C", "2i", 0.3422, 0.4318, 0.3654], ["C", "2i", 0.3646, 0.5202, 0.2767], ["C", "2i", 0.3578, 0.9328, 0.3487], ["C", "2i", 0.3826, 0.0966, 0.1634], ["C", "2i", 0.3839, 0.4873, 0.8371], ["C", "2i", 0.456, 0.9929, 0.776], ["C", "2i", 0.4687, 0.0724, 0.6858], ["C", "2i", 0.5054, 0.3287, 0.4288], ["H", "2i", 0.0418, 0.1298, 0.9154], ["H", "2i", 0.0772, 0.3341, 0.8201], ["H", "2i", 0.0786, 0.6396, 0.0195], ["H", "2i", 0.1187, 0.4774, 0.6607], ["H", "2i", 0.0881, 0.1721, 0.1456], ["H", "2i", 0.1487, 0.8188, -0.0076], ["H", "2i", 0.1519, 0.3683, 0.4569], ["H", "2i", 0.2312, 0.5457, 0.8252], ["H", "2i", 0.2216, 0.8665, 0.4637], ["H", "2i", 0.3244, 0.9928, 0.7993], ["H", "2i", 0.3466, 0.1381, 0.6375], ["H", "2i", 0.4409, 0.3469, 0.8701], ["H", "2i", 0.358, 0.6799, 0.5956], ["H", "2i", 0.4075, 0.5848, 0.8884], ["O", "2i", -0.0108, 0.9823, 0.3946], ["O", "2i", 0.1128, 0.8937, 0.7533], ["O", "2i", 0.248, 0.2806, 0.0235], ["O", "2i", 0.2386, 0.6936, 0.1275], ["O", "2i", 0.4452, 0.841, 0.9602], ["O", "2i", 0.4682, 0.4749, 0.7355], ["N", "2i", 0.0152, 1.0374, 0.3094], ["N", "2i", 0.3503, 0.853, 0.4381], ["N", "2i", 0.3953, 0.1842, 0.0697], ["N", "2i", 0.4883, 0.2453, 0.5097]], "relaxed_in": "r²SCAN+rVV10", "starting_structure": "a measured one from the Crystallography Open Database"}, "ground_state": {"method": "r²SCAN+rVV10", "program": "dft", "energy_above_hull_meV_per_atom": 439, "magnetic_order": "none"}, "notes_on_the_results": {"notes": ["Without the coupling, neither edge is a threefold level that lies clear of the other bands, so no split-off energy is given.", "The remaining notes are on the crystal's structure and ground state.", "The crystal's relaxation moved far from the starting structure.", "Its volume ends 8% smaller and its cell's c ends 7% shorter than in the measured structure from which it began. The calculation leaves out thermal and zero-point expansion.", "In our tests on crystals of molecules, so narrow a gap in r²SCAN+rVV10 was typically 25 to 40% narrower than HSE06's, which may itself be too narrow."]}, "run_times": {"this_property": ["r²SCAN single point, 2 runs (78 atoms): 16 s (18 k-points) and 48 s (75 k-points) on 16 vCPUs (Intel Xeon).", "r²SCAN single point with band energies, 2 runs (78 atoms, 18 k-points): 45 s (bands at 52 k-points) and 48 s (bands at 66 k-points) on 16 vCPUs (Intel Xeon).", "r²SCAN+SOC single point with band energies (78 atoms, 18 k-points, with a search for the band edges over many further k-points): 33 s on 16 vCPUs (AMD EPYC).", "Together these used 51 vCPU-minutes."]}}